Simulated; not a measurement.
{"formula": "WN", "space_group": "Cm", "property": "phonon-limited electrical resistivity", "method": {"name": "Harmonic phonons and their coupling to the electrons by linear response in PBEsol, with spin–orbit coupling, and then the Boltzmann equation, whose result our own script scales to the converged plasma energy", "program": "dft", "known_error": "In our tests on 16 heavy metals it gave 0.6 to 1.3 times the measured resistivities, and typically 0.85 times."}, "notes": ["The mesh of phonons stands for a supercell 11 Å wide. The electrons' smearing of 0.4 eV, with which the phonons were calculated, can hide a weak charge-density wave. For the sums over the Fermi surface, the phonons and their coupling were interpolated onto a much denser mesh.", "The resistivity that is given without an axis is the inverse of the conductivity's mean over directions, the mean free path is a mean too, and the plasma energy a root mean square.", "The mean free path isn't scaled to the converged plasma energy, and its convergence with the mesh for the Fermi surface wasn't checked. With an eighth of the points on the mesh for the Fermi surface, the resistivity comes out within 1%, and the wire's differs by under 1%. The full mesh's density of states is within 3% of the converged one. The phonons' own mesh wasn't refined. At q = (0.5, 0.5, 0), q = (0.5, 0.5, −0.5), q = (1, 0, 0) and q = (1, 0, −0.5) in the reciprocal axes of the cell that is given, where a distortion would double the primitive cell, the phonons are merely interpolated, so an instability there could be missed.", "In our tests on 19 superconductors, which were without spin–orbit coupling, λ in PBEsol missed the value inferred from experiment by a factor of 1.4 on average.", "It's in PBEsol since we don't run r²SCAN's linear response with spin–orbit coupling."], "caution": "Some of these results are doubtful; see the notes after them.", "structure": {"cell": {"a": 7.153, "b": 2.914, "c": 4.268, "beta": 101.79}, "sites": [["W", "2a", 0, 0, 0], ["W", "2a", 0.3475, 0, 0.4525], ["N", "2a", 0.0587, 0, 0.5245], ["N", "2a", 0.7272, 0, 0.1075]], "relaxed_in": "r²SCAN", "starting_structure": "a calculated one from the Open Quantum Materials Database"}, "values": {"resistivity_300K_microohm_cm": 28, "principal_resistivity_300K_microohm_cm": [20, 30, 42], "directions_of_principal_resistivity": ["along b", "at 11° to c", "at 1° to a"], "resistivity_rise_300K_percent_per_K": 0.45, "resistivity_77K_microohm_cm": 3.2, "resistivity_of_8nm_wire_along_best_of_three_axes_300K_microohm_cm": 52, "current_weighted_mean_free_path_300K_nm": 16, "drude_lifetime_300K_fs": 35, "electronic_thermal_conductivity_by_wiedemann_franz_300K_W_per_m_K": 26, "plasma_energy_eV": 2.2, "principal_plasma_energy_eV": [1.8, 2.1, 2.7], "directions_of_principal_plasma_energy": ["along a", "at 11° to c", "along b"], "root_mean_square_fermi_speed_1e6_m_per_s": 0.43, "states_of_both_spins_at_fermi_level_per_eV_per_atom": 0.11, "electron_phonon_coupling_lambda": 0.14, "transport_electron_phonon_coupling": 0.15, "phonon_energy_below_which_half_of_the_transport_coupling_lies_meV": 24, "phonon_energy_below_which_half_of_the_resistivity_at_77K_lies_meV": 14}, "ground_state": {"method": "r²SCAN", "program": "dft", "energy_above_hull_meV_per_atom": 31, "magnetic_order": "none"}, "notes_on_the_results": {"notes": ["The values aren't for the structure given, but for the one to which it relaxes again in PBEsol without spin–orbit coupling, where its volume is 1.2% smaller.", "In μΩ cm, the resistivity is 1207 times the transport coupling, λ_tr, over the square of the plasma energy in eV, times 0.81 for how fully 300 K excites the phonons, and times 0.96 for the rest: the current favours the states that scatter least, and the bands change within kT of the Fermi level. The rise with temperature and the value at 77 K are by Ziman's formula, which at 77 K lay 10 to 80% above the full Boltzmann equation in our tests.", "The wire is a square one along b, the best of three directions at right angles, whose walls scatter every electron diffusely. Wires in other directions may differ: in our two tests on cubic metals, they gave up to 7% more in NiAl, and about twice as much in ReO₃.", "The remaining notes are on the crystal's structure and ground state.", "The crystal lies 31 meV per atom above another structure of this formula, one from OQMD in space group Pm-3m."]}, "run_times": {"this_property": ["PBEsol single point (4 atoms, 240 k-points): 3 s on 4 vCPUs (Intel Xeon).", "PBEsol relaxation (4 atoms, 972 k-points, 6 steps): 12 s on 4 vCPUs (Intel Xeon).", "PBEsol relaxation (4 atoms, 4,992 k-points, 5 steps): 10 s on 16 vCPUs (AMD EPYC).", "PBEsol+SOC DFPT electron–phonon coupling with its ground state, Boltzmann resistivity and Eliashberg equations (4 atoms, 810 k-points, 30-point q-mesh, 15,360-point fine k- and q-mesh): 2.1 h on 60 vCPUs (Intel Xeon).", "Together these used 124 vCPU-hours."]}}